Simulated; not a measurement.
{"material": "amorphous La₁O₀.₉₁N₀.₃₉ on monolayer MoTe₂", "family": "amorphous insulators on monolayer channels", "design": {"channel": "MoTe2", "host": "La", "guest": null, "share": 0.3, "nitrogen": 0.3}, "what": "one periodic stack of amorphous La₁O₀.₉₁N₀.₃₉ and monolayer MoTe₂, with two interfaces", "formula": "La54Mo12H8N22O52Te24", "method": "A stack is periodic, with one perfect trigonal prismatic sheet of 12 formula units between the two faces of a film of the insulator. The film was melted and quenched alone by the learned potential PET-MAD, with every mass set to 25 u, and four hydrogens on each face, which extra anions balance (two H₂O in an oxide). Restraints kept it within 21 Å, the anions apart, and each hydrogen on an anion near its face. That potential, with D3's dispersion, laid the sheet on the film and set the stack's height. Then r²SCAN+rVV10 relaxed its atoms for up to about eight steps at Γ, and r²SCAN at one other k-point lined up the sheet and the film's middle by the potentials at their atoms. The insulator's edges are medians over 6 cells of the glass alone, which PET-MAD quenched and r²SCAN relaxed. They are from PBE0 with 1/ε∞ of exact exchange, in one snapshot of PET-MAD's zero-point and 300 K vibrations. The sheet is cut from the 2H crystal, as r²SCAN+rVV10 relaxes that. Its edges are the free sheet's in HSE06, each moved as spin–orbit coupling moves r²SCAN's. The code is our DFT code, but for the crystal, the spin–orbit shifts and the glass's ε∞, which are VASP's.", "check_against_measurements": {"summary": "This method failed its check, against 20 barriers for holes by photoemission on MoS₂ and WS₂ of one or more layers. A change of insulator was 1.31 eV off (root mean square), where 0.5 was allowed and predicting no change gives 1.28. The values were 1.0 eV off, and the worst, one each of TiO₂ and ZnO, 2.5 eV. Three changes of channel on silica were 0.95 eV off, against 0.57. Six conduction edges by internal photoemission were from 0.4 eV too low to 1.4 eV too high. These figures are from before hydrogen was tethered to the anions in the melt. The channel's gap, which the barrier for electrons subtracts, is unchecked, as are the density, the permittivity and the bonds.", "properties": {}}, "caveats": ["The barriers rest on the dipoles of the film's faces, which the potential and the assumed amount of hydrogen set, and the standard errors leave that out. The potential feels no long-range field, and nothing keeps a film unpolarised. So a stack's barriers are for the film's middle, between faces whose own can differ by 2 eV. An insulator that is grown on a sheet may meet it quite differently, and its screening of the sheet's gap isn't included.", "A stack has a gap if r²SCAN gives it over 0.3 eV at its one k-point. The others are averaged in, and the mean is unsound if they are the majority.", "By our own rule, a cell is partly crystallised if its cations' strongest Bragg peak is over half a perfect crystal's. Glassy ones have 0.15 to 0.4 of it, and some lie between.", "The hybrid's gaps of these glasses can miss those of real films by about 2 eV either way. Silica's is 9.9 eV against a measured 8.9 (Afanas'ev and Stesmans, 2000).", "The quick quench leaves defects in some films, such as molecules of water, or silicon with under four anions."], "this_stack": {"electron_barrier_ev": null, "hole_barrier_ev": null, "r2scan_gap_at_one_k_point_ev": 0.078}, "mean_of_all_stacks": {"electron_barrier_ev": null, "hole_barrier_ev": null, "percent_with_a_gap": 0.0}, "partly_crystallised": false, "strongest_bragg_peak_of_the_cations": 0.331, "closest_pair_across_without_hydrogen": {"atoms": "Te–N", "angstrom": 2.91}, "hydrogens_on_no_anion": 0, "oxygens_with_two_or_more_hydrogens": 0, "quench_ps": 15.6, "structure_from_learned_potential": {"lattice_angstrom": [[12.271, 0.0, 0.0], [-6.135, 10.627, 0.0], [0.0, 0.0, 26.547]], "sites_fractional": [["Mo", 0.146, 0.6654, 0.0665], ["Te", 0.8138, 0.3376, 0.9994], ["Te", 0.8092, 0.3309, 0.1338], ["Mo", 0.311, 0.9953, 0.0645], ["Te", 0.9767, 0.6605, 0.9995], ["Te", 0.9788, 0.6676, 0.134], ["Mo", 0.1463, 0.1693, 0.0671], ["Te", 0.8104, 0.8277, 0.9954], ["Te", 0.8053, 0.8272, 0.128], ["Mo", 0.3113, 0.4997, 0.0668], ["Te", 0.9834, 0.1697, 0.997], ["Te", 0.9757, 0.1622, 0.1335], ["Mo", 0.4775, 0.8313, 0.0633], ["Te", 0.1438, 0.4972, 0.9991], ["Te", 0.1444, 0.4989, 0.1349], ["Mo", 0.4777, 0.333, 0.0655], ["Te", 0.1447, 0.0014, 1.0], ["Te", 0.1449, 0.9974, 0.1327], ["Mo", 0.6389, 0.6601, 0.063], ["Te", 0.3116, 0.3347, 0.9987], ["Te", 0.3133, 0.334, 0.1353], ["Mo", 0.8155, 0.0002, 0.0623], ["Te", 0.4735, 0.6617, 0.9959], ["Te", 0.4798, 0.6679, 0.1325], ["Mo", 0.6458, 0.168, 0.0635], ["Te", 0.3086, 0.8295, 0.996], ["Te", 0.3145, 0.8326, 0.1328], ["Mo", 0.8095, 0.4996, 0.0675], ["Te", 0.4762, 0.1655, 0.9966], ["Te", 0.4771, 0.1627, 0.1301], ["Mo", 0.9777, 0.8305, 0.0647], ["Te", 0.6443, 0.4952, 0.9972], ["Te", 0.642, 0.4992, 0.1341], ["Mo", 0.9777, 0.331, 0.0669], ["Te", 0.6465, 0.0007, 0.9956], ["Te", 0.6497, 0.0017, 0.1279], ["La", 0.5223, 0.0218, 0.7997], ["O", 0.6273, 0.2553, 0.7979], ["N", 0.0403, 0.1163, 0.8514], ["La", 0.6191, 0.3398, 0.5213], ["La", 0.8298, 0.3081, 0.8042], ["La", 0.0398, 0.032, 0.6235], ["La", 0.7715, 0.6945, 0.3795], ["La", 0.4888, 0.8662, 0.5366], ["N", 0.8946, 0.8608, 0.4489], ["La", 0.8274, 0.0227, 0.8705], ["O", 0.828, 0.3923, 0.5072], ["La", 0.1328, 0.7333, 0.3752], ["N", 0.2652, 0.7504, 0.794], ["O", 0.2177, 0.1942, 0.4432], ["La", 0.9066, 0.7214, 0.5111], ["O", 0.0276, 0.1716, 0.7012], ["La", 0.2563, 0.3089, 0.7115], ["O", 0.9955, 0.519, 0.8121], ["O", 0.4015, 0.681, 0.4808], ["La", 0.3633, 0.4465, 0.2931], ["La", 0.1857, 0.0472, 0.8738], ["O", 0.1859, 0.7883, 0.6799], ["O", 0.8063, 0.0656, 0.2852], ["N", 0.4771, 0.3625, 0.7068], ["O", 0.0106, 0.6311, 0.4459], ["N", 0.2272, 0.0625, 0.5671], ["O", 0.4452, 0.6575, 0.2988], ["N", 0.008, 0.4009, 0.5958], ["La", 0.4422, 0.3606, 0.4139], ["O", 0.271, 0.9249, 0.2647], ["La", 0.2176, 0.2565, 0.5343], ["La", 0.8908, 0.7125, 0.6921], ["La", 0.6806, 0.8151, 0.2681], ["La", 0.1893, 0.631, 0.4971], ["N", 0.0542, 0.811, 0.8808], ["O", 0.2928, 0.713, 0.5772], ["O", 0.4806, 0.6183, 0.5965], ["La", 0.0671, 0.9988, 0.3925], ["O", 0.0536, 0.6697, 0.5492], ["N", 0.7127, 0.5644, 0.5414], ["La", 0.3477, 0.0972, 0.3137], ["La", 0.1893, 0.841, 0.5955], ["N", 0.2815, 0.3363, 0.6204], ["N", 0.4414, 0.3212, 0.3295], ["La", 0.1019, 0.6132, 0.7349], ["O", 0.674, 0.6225, 0.6648], ["O", 0.1035, 0.6632, 0.2874], ["La", 0.2364, 0.9487, 0.7501], ["La", 0.0535, 0.8371, 0.2633], ["La", 0.8871, 0.5036, 0.5936], ["La", 0.2108, 0.3455, 0.8561], ["O", 0.4894, 0.1911, 0.4555], ["O", 0.2493, 0.9731, 0.395], ["La", 0.2949, 0.0493, 0.4852], ["La", 0.4696, 0.6997, 0.3896], ["La", 0.0219, 0.4517, 0.2845], ["O", 0.3275, 0.4589, 0.3792], ["O", 0.4265, 0.9779, 0.6029], ["O", 0.3308, 0.2664, 0.8784], ["La", 0.9228, 0.2679, 0.526], ["N", 0.5482, 0.9058, 0.2409], ["O", 0.6035, 0.093, 0.3413], ["La", 0.9738, 0.3246, 0.6772], ["O", 0.2336, 0.157, 0.7785], ["O", 0.6155, 0.9387, 0.4384], ["O", 0.6691, 0.8197, 0.5329], ["La", 0.5435, 0.6036, 0.5085], ["O", 0.8612, 0.9031, 0.6847], ["La", 0.4087, 0.6854, 0.816], ["La", 0.2522, 0.5185, 0.6124], ["La", 0.4692, 0.9898, 0.4097], ["O", 0.8128, 0.3444, 0.2896], ["La", 0.8639, 0.7226, 0.8259], ["O", 0.0497, 0.4753, 0.3717], ["La", 0.8093, 0.978, 0.4883], ["O", 0.5252, 0.2096, 0.2524], ["N", 0.4408, 0.0312, 0.7127], ["O", 0.983, 0.1084, 0.5468], ["La", 0.669, 0.1268, 0.2559], ["La", 0.1163, 0.3321, 0.4049], ["O", 0.9945, 0.1304, 0.362], ["La", 0.685, 0.3603, 0.7086], ["La", 0.6998, 0.7926, 0.6175], ["O", 0.575, 0.5891, 0.4229], ["N", 0.7687, 0.2043, 0.7035], ["O", 0.1448, 0.3537, 0.2843], ["O", 0.1443, 0.0498, 0.3034], ["O", 0.4376, 0.3773, 0.5166], ["La", 0.6575, 0.4084, 0.3029], ["La", 0.4452, 0.2775, 0.8068], ["N", 0.6216, 0.9164, 0.6487], ["O", 0.253, 0.5553, 0.871], ["N", 0.7332, 0.5624, 0.7656], ["La", 0.6522, 0.1165, 0.6215], ["O", 0.3666, 0.454, 0.7927], ["N", 0.3501, 0.7985, 0.3644], ["O", 0.7479, 0.0896, 0.8065], ["La", 0.0093, 0.0225, 0.7628], ["La", 0.5692, 0.5719, 0.7416], ["La", 0.137, 0.6624, 0.8672], ["La", 0.3425, 0.7785, 0.2754], ["N", 0.8722, 0.2503, 0.8876], ["La", 0.018, 0.1264, 0.2731], ["La", 0.8653, 0.4213, 0.4191], ["O", 0.8133, 0.881, 0.8079], ["O", 0.963, 0.815, 0.6026], ["O", 0.3617, 0.0593, 0.828], ["O", 0.3265, 0.8776, 0.4907], ["La", 0.5155, 0.4488, 0.6175], ["N", 0.6095, 0.3005, 0.6119], ["O", 0.5346, 0.8439, 0.7547], ["O", 0.1417, 0.4024, 0.4924], ["N", 0.91, 0.909, 0.2432], ["O", 0.7213, 0.4701, 0.3863], ["O", 0.1966, 0.4964, 0.6984], ["O", 0.5369, 0.8755, 0.867], ["O", 0.8882, 0.2297, 0.4332], ["O", 0.9888, 0.7984, 0.3471], ["N", 0.9022, 0.5086, 0.6831], ["La", 0.7408, 0.9886, 0.7257], ["O", 0.6927, 0.8335, 0.3543], ["O", 0.1888, 0.0546, 0.6825], ["La", 0.7719, 0.0584, 0.3716], ["La", 0.384, 0.1355, 0.6407], ["O", 0.7114, 0.0863, 0.5424], ["La", 0.4156, 0.8437, 0.6815], ["N", 0.0098, 0.8228, 0.7634], ["N", 0.6953, 0.6182, 0.2896], ["H", 0.749, 0.6405, 0.2573], ["H", 0.907, 0.9319, 0.2064], ["H", 0.522, 0.8783, 0.2045], ["H", 0.4921, 0.2077, 0.2192], ["H", 0.0263, 0.8014, 0.9178], ["H", 0.7938, 0.2346, 0.9073], ["H", 0.9434, 0.3161, 0.9092], ["H", 0.5087, 0.8738, 0.901]]}, "structure_after_r2scan": {"lattice_angstrom": [[12.271, 0.0, 0.0], [-6.135, 10.627, 0.0], [0.0, 0.0, 26.547]], "sites_fractional": [["Mo", 0.0831, 0.6606, 0.0638], ["Te", 0.7521, 0.332, 0.9965], ["Te", 0.7467, 0.3249, 0.1304], ["Mo", 0.2521, 0.9912, 0.062], ["Te", 0.9159, 0.6589, 0.9961], ["Te", 0.9177, 0.6603, 0.1329], ["Mo", 0.087, 0.1588, 0.0666], ["Te", 0.7503, 0.8247, 0.9959], ["Te", 0.7467, 0.8219, 0.1308], ["Mo", 0.2484, 0.4897, 0.0645], ["Te", 0.9209, 0.1562, 0.9986], ["Te", 0.9159, 0.1569, 0.1331], ["Mo", 0.4206, 0.8294, 0.0638], ["Te", 0.0816, 0.4905, 0.9972], ["Te", 0.0811, 0.4916, 0.1313], ["Mo", 0.4129, 0.3253, 0.0622], ["Te", 0.0821, 0.9924, 0.9977], ["Te", 0.0874, 0.9885, 0.1321], ["Mo", 0.5816, 0.6579, 0.0631], ["Te", 0.2453, 0.3243, 0.9959], ["Te", 0.2525, 0.3266, 0.1332], ["Mo", 0.7499, 0.991, 0.0641], ["Te", 0.4147, 0.6583, 0.9963], ["Te", 0.4155, 0.6591, 0.1309], ["Mo", 0.5819, 0.1624, 0.0603], ["Te", 0.2516, 0.8243, 0.9952], ["Te", 0.2525, 0.8263, 0.131], ["Mo", 0.7499, 0.4961, 0.0648], ["Te", 0.414, 0.16, 0.9932], ["Te", 0.4155, 0.1594, 0.1284], ["Mo", 0.9164, 0.824, 0.0645], ["Te", 0.5825, 0.4921, 0.9955], ["Te", 0.5793, 0.4907, 0.1311], ["Mo", 0.9143, 0.3219, 0.0643], ["Te", 0.5865, 0.9946, 0.9952], ["Te", 0.5861, 0.0013, 0.1298], ["La", 0.5398, 0.02, 0.8019], ["O", 0.6453, 0.2484, 0.8018], ["N", 0.0558, 0.1236, 0.8579], ["La", 0.6338, 0.3415, 0.5223], ["La", 0.8486, 0.3111, 0.8062], ["La", 0.0607, 0.0421, 0.6246], ["La", 0.793, 0.6932, 0.3811], ["La", 0.5107, 0.8722, 0.5348], ["N", 0.9172, 0.8647, 0.4486], ["La", 0.8386, 0.0196, 0.8718], ["O", 0.8443, 0.3931, 0.5089], ["La", 0.1495, 0.7355, 0.3749], ["N", 0.2843, 0.7584, 0.7975], ["O", 0.232, 0.1989, 0.4417], ["La", 0.926, 0.7248, 0.5123], ["O", 0.0365, 0.1717, 0.7085], ["La", 0.2732, 0.3066, 0.7145], ["O", 0.0081, 0.5325, 0.8158], ["O", 0.4189, 0.6834, 0.4809], ["La", 0.3749, 0.4491, 0.2932], ["La", 0.2093, 0.0547, 0.8752], ["O", 0.198, 0.795, 0.6794], ["O", 0.8168, 0.0555, 0.2846], ["N", 0.4909, 0.3629, 0.7075], ["O", 0.0251, 0.6345, 0.4458], ["N", 0.2502, 0.0728, 0.5679], ["O", 0.4699, 0.6633, 0.2961], ["N", 0.0182, 0.3976, 0.5985], ["La", 0.4613, 0.3636, 0.4127], ["O", 0.2889, 0.9279, 0.2618], ["La", 0.2373, 0.2649, 0.5358], ["La", 0.929, 0.7299, 0.6861], ["La", 0.6991, 0.8103, 0.2696], ["La", 0.2069, 0.634, 0.4978], ["N", 0.0739, 0.8134, 0.8894], ["O", 0.3158, 0.7194, 0.578], ["O", 0.5022, 0.6233, 0.6016], ["La", 0.0847, 0.0018, 0.3907], ["O", 0.0724, 0.6714, 0.5507], ["N", 0.7295, 0.5672, 0.5398], ["La", 0.3649, 0.1016, 0.3108], ["La", 0.2133, 0.8476, 0.5938], ["N", 0.2942, 0.343, 0.622], ["N", 0.4583, 0.3256, 0.3261], ["La", 0.1191, 0.6217, 0.737], ["O", 0.7048, 0.6188, 0.6681], ["O", 0.1265, 0.6691, 0.285], ["La", 0.2566, 0.9538, 0.7517], ["La", 0.0673, 0.8401, 0.2623], ["La", 0.9024, 0.5029, 0.5957], ["La", 0.2287, 0.3487, 0.8571], ["O", 0.5022, 0.1935, 0.4543], ["O", 0.2687, 0.9786, 0.3922], ["La", 0.3063, 0.0539, 0.4846], ["La", 0.4893, 0.7022, 0.3905], ["La", 0.0355, 0.455, 0.2843], ["O", 0.3426, 0.4625, 0.3776], ["O", 0.4514, 0.9855, 0.6035], ["O", 0.3535, 0.2743, 0.8824], ["La", 0.9409, 0.2708, 0.5261], ["N", 0.5708, 0.8992, 0.2302], ["O", 0.6122, 0.0858, 0.3375], ["La", 0.9922, 0.3307, 0.6807], ["O", 0.2461, 0.1525, 0.7857], ["O", 0.6271, 0.9371, 0.437], ["O", 0.6889, 0.8214, 0.5341], ["La", 0.5621, 0.6052, 0.5097], ["O", 0.882, 0.9049, 0.6858], ["La", 0.4233, 0.6849, 0.814], ["La", 0.2717, 0.525, 0.6159], ["La", 0.4813, 0.9909, 0.4087], ["O", 0.8244, 0.3368, 0.2806], ["La", 0.8864, 0.7078, 0.8263], ["O", 0.061, 0.4771, 0.3705], ["La", 0.8306, 0.9793, 0.489], ["O", 0.5424, 0.2076, 0.2465], ["N", 0.4586, 0.032, 0.7156], ["O", 0.0011, 0.1118, 0.5476], ["La", 0.681, 0.118, 0.2542], ["La", 0.1307, 0.3322, 0.405], ["O", 0.0096, 0.1323, 0.3603], ["La", 0.7034, 0.3679, 0.7111], ["La", 0.7154, 0.7908, 0.6195], ["O", 0.5919, 0.5896, 0.4233], ["N", 0.786, 0.2102, 0.7043], ["O", 0.1548, 0.3537, 0.2797], ["O", 0.158, 0.0513, 0.2993], ["O", 0.4541, 0.3797, 0.5158], ["La", 0.6745, 0.4073, 0.2999], ["La", 0.473, 0.2857, 0.8105], ["N", 0.6446, 0.9238, 0.6486], ["O", 0.27, 0.5583, 0.8721], ["N", 0.7187, 0.5344, 0.7815], ["La", 0.6756, 0.1242, 0.6193], ["O", 0.3822, 0.4554, 0.7927], ["N", 0.3665, 0.799, 0.363], ["O", 0.77, 0.0902, 0.8063], ["La", 0.0226, 0.0202, 0.7673], ["La", 0.5893, 0.5757, 0.7442], ["La", 0.1598, 0.6716, 0.8695], ["La", 0.3621, 0.7851, 0.2758], ["N", 0.8515, 0.2426, 0.8929], ["La", 0.0319, 0.1291, 0.2723], ["La", 0.8818, 0.4238, 0.4213], ["O", 0.8367, 0.8736, 0.814], ["O", 0.9848, 0.8242, 0.6021], ["O", 0.3834, 0.063, 0.8316], ["O", 0.3385, 0.8808, 0.4909], ["La", 0.533, 0.4503, 0.6207], ["N", 0.6304, 0.306, 0.6124], ["O", 0.5519, 0.8425, 0.7531], ["O", 0.1542, 0.4051, 0.4907], ["N", 0.9275, 0.9105, 0.2339], ["O", 0.7361, 0.4655, 0.3831], ["O", 0.2153, 0.5066, 0.701], ["O", 0.5644, 0.8711, 0.8669], ["O", 0.9026, 0.2302, 0.4324], ["O", 0.0082, 0.8015, 0.3457], ["N", 0.9207, 0.5115, 0.6868], ["La", 0.7614, 0.9951, 0.7247], ["O", 0.7125, 0.8304, 0.3553], ["O", 0.2096, 0.0676, 0.6853], ["La", 0.7857, 0.0551, 0.3717], ["La", 0.404, 0.1404, 0.6418], ["O", 0.7267, 0.0859, 0.5402], ["La", 0.4389, 0.8473, 0.6796], ["N", 0.0275, 0.8181, 0.7636], ["N", 0.7344, 0.625, 0.2882], ["H", 0.7801, 0.6466, 0.2538], ["H", 0.8928, 0.9482, 0.2081], ["H", 0.5278, 0.8223, 0.2067], ["H", 0.4998, 0.1994, 0.2149], ["H", 0.0147, 0.8232, 0.9142], ["H", 0.7623, 0.225, 0.9006], ["H", 0.9069, 0.3114, 0.9179], ["H", 0.534, 0.866, 0.9009]]}, "definitions": "The barrier for holes is the channel's valence edge less the insulator's, and that for electrons is the insulator's conduction edge less the channel's. By our own rule, the glass's valence edge passes over one filled level for every 20 anions, which in oxides usually puts it 0.2 to 0.7 eV under the highest, and with nitrogen can put it further. Its conduction edge passes over up to as many empty levels that are spread over fewer than ten atoms.", "notes_on_the_results": {"why_null": "Most of this design's stacks have no gap, so charge can cross their interfaces and pin the line-up. The mean barriers are left null, as are those of each stack with no gap."}, "run_times": ["r²SCAN and HSE06 on the channel in our DFT code, 2 runs (3 to 12 atoms): 17 to 235 s each on 16 vCPUs (AMD EPYC, Intel Xeon).", "melt, quench and vibrations of the glass with PET-MAD, 6 runs (92 atoms): 809 to 1,671 s each on 4 vCPUs (AMD EPYC, Intel Xeon).", "r²SCAN relaxation of the glass in our DFT code, 6 runs (92 atoms): 412 to 1,314 s each on 16 vCPUs (AMD EPYC).", "levels of the glass in our DFT code, once with HSE06 and twice with dielectric-dependent PBE0, 6 runs (92 atoms): 327 to 481 s each on 16 vCPUs (AMD EPYC).", "melt and quench of the film with PET-MAD, 16 runs (136 atoms): 1,942 to 4,006 s each on 4 vCPUs (AMD EPYC).", "relaxation of the sheet on the film with PET-MAD and D3, 16 runs (172 atoms): 446 to 1,077 s each on 4 vCPUs (AMD EPYC).", "r²SCAN+rVV10 relaxation of the stack in our DFT code, 16 runs (172 atoms): 159 to 588 s each on 16 vCPUs (AMD EPYC, Intel Xeon)."]}